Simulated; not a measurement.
{"series": "A molecule breaks one of a surface atom's bonds (the etchant: HCOOH; the proton's relay: none; the surface: α-cristobalite SiO₂(101) with 4.9 single silanols per nm²; the site: 1; the atom's end groups at first: F; the kind of bond: one to the solid; the earlier steps' gas: HF)", "what_changes": "the number of earlier steps on that atom", "about": "These values are gathered from the members' own records, and the series may have further members that aren't given here. A pair of members is compared in the methods that have both. The methods disagree on it if two put it in opposite orders, each by more than any stated margin, and it's otherwise too close to tell if one is within that margin. Signs are counted likewise. A percentage is null where the mean size is within the margin. Agreement between methods doesn't show that they're right.", "quantities": [{"quantity": "the barrier from the lowest earlier minimum on the surface to the saddle, in eV", "methods_and_checks": ["Plane-wave PAW DFT on slabs in VASP 6.6.1, with no zero-point terms. A learned potential proposed the structures, r²SCAN+rVV10 converged them, and any other method is a single point on those. Where 17 saddles from the same search were set against experiments, mostly for small molecules on silicon and metals, r²SCAN+rVV10's energy from the gas was off by 0.38 eV on average (70% of their mean size), and too low in 16. Against seven measured activation energies of eliminations from silanes, halodisilanes and germanes in the gas, r²SCAN+rVV10 with zero-point terms was off by 0.18 eV on average (8%), and missed our mark on the changes between like reactions (0.28 eV off, or about 100% of their mean size). On those molecules ωB97M-V (7%) and CCSD(T) (5%) met our marks. The highest step of one atom's removal didn't predict the measured activation energies of eight whole etches of Si and SiO₂, and missed our mark. Three of those, all by halogens or their atoms, had a stage for which no path to a stable product was found, and the other five were off by 0.8 eV on average (about 80%). These checks, and any counts of repeated searches, are from calculations in our DFT code, another code. The quickest 26 of 28 steps that were searched afresh in both codes had the same sort of outcome, though in one a search found only a part of the path. Their r²SCAN+rVV10 barriers and other energies differed by a mean 0.018 eV (under 2%), and by at most 0.05 eV but for two reaction energies (0.13 and 0.28 eV), whose searches probably found different products. The other 2 weren't compared. RPBE has no dispersion term, so can put a state that dispersion binds, as it does a large adsorbed molecule, far too high. The methods' agreement is therefore also counted without it. A value “on a cluster” is a hybrid's on the slab, corrected to the named method on a cluster that is cut from it, and so isn't independent of that hybrid's."], "members": [{"member": "0, (*O)₃SiF, bond to *O (a back bond)", "r²SCAN+rVV10": 1.38, "CCSD(T) on a cluster": 1.48, "HSE06-D3(BJ)": 1.48, "rev-vdW-DF2": 1.44, "RPBE": 1.7, "ωB97M-V on a cluster": 1.4}, {"member": "1, (*O)₂SiF₂, bond to *O (a back bond)", "note": "Its own record lists a doubt.", "r²SCAN+rVV10": 0.75, "CCSD(T) on a cluster": 1.01, "HSE06-D3(BJ)": 0.9, "rev-vdW-DF2": 0.77, "RPBE": 1.22, "ωB97M-V on a cluster": 0.92}, {"member": "2, (*O)SiF₃, bond to *O (a back bond)", "note": "Its own record lists a doubt. Its saddle is very loose, or another motion's. Its path starts after some of the surface's atoms have changed their bonds, whose barrier wasn't calculated.", "r²SCAN+rVV10": 1.03, "CCSD(T) on a cluster": 1.16, "HSE06-D3(BJ)": 1.15, "rev-vdW-DF2": 1.07, "RPBE": 1.42, "ωB97M-V on a cluster": 1.06}], "agreement": {"margin": 0.03, "all methods but CCSD(T) on a cluster and RPBE and ωB97M-V on a cluster": {"on_each_member's_sign": {"agree": 3, "disagree": 0}, "on_each_pair's_order": {"agree": 3, "disagree": 0}}, "all methods": {"on_each_member's_sign": {"agree": 3, "disagree": 0}, "on_each_pair's_order": {"agree": 3, "disagree": 0}}, "HSE06-D3(BJ) against r²SCAN+rVV10": {"on_each_member's_sign": {"agree": 3, "disagree": 0}, "on_each_pair's_order": {"agree": 3, "disagree": 0}, "mean_difference": 0.123, "mean_absolute_difference_as_percent_of_the_mean_size": 11.7, "mean_absolute_difference_in_changes_between_members_as_percent_of_their_mean_size": 7.9}, "rev-vdW-DF2 against r²SCAN+rVV10": {"on_each_member's_sign": {"agree": 3, "disagree": 0}, "on_each_pair's_order": {"agree": 3, "disagree": 0}, "mean_difference": 0.04, "mean_absolute_difference_as_percent_of_the_mean_size": 3.8, "mean_absolute_difference_in_changes_between_members_as_percent_of_their_mean_size": 6.3}, "CCSD(T) on a cluster against r²SCAN+rVV10": {"on_each_member's_sign": {"agree": 3, "disagree": 0}, "on_each_pair's_order": {"agree": 3, "disagree": 0}, "mean_difference": 0.163, "mean_absolute_difference_as_percent_of_the_mean_size": 15.5, "mean_absolute_difference_in_changes_between_members_as_percent_of_their_mean_size": 25.4}, "RPBE against r²SCAN+rVV10": {"on_each_member's_sign": {"agree": 3, "disagree": 0}, "on_each_pair's_order": {"agree": 3, "disagree": 0}, "mean_difference": 0.393, "mean_absolute_difference_as_percent_of_the_mean_size": 37.3, "mean_absolute_difference_in_changes_between_members_as_percent_of_their_mean_size": 23.8}, "ωB97M-V on a cluster against r²SCAN+rVV10": {"on_each_member's_sign": {"agree": 3, "disagree": 0}, "on_each_pair's_order": {"agree": 3, "disagree": 0}, "mean_difference": 0.0733, "mean_absolute_difference_as_percent_of_the_mean_size": 7.0, "mean_absolute_difference_in_changes_between_members_as_percent_of_their_mean_size": 23.8}}}, {"quantity": "the largest rise on the whole way from the reactants to the products, any desorption included, in eV", "methods_and_checks": ["Plane-wave PAW DFT on slabs in VASP 6.6.1, with no zero-point terms. A learned potential proposed the structures, r²SCAN+rVV10 converged them, and any other method is a single point on those. Where 17 saddles from the same search were set against experiments, mostly for small molecules on silicon and metals, r²SCAN+rVV10's energy from the gas was off by 0.38 eV on average (70% of their mean size), and too low in 16. Against seven measured activation energies of eliminations from silanes, halodisilanes and germanes in the gas, r²SCAN+rVV10 with zero-point terms was off by 0.18 eV on average (8%), and missed our mark on the changes between like reactions (0.28 eV off, or about 100% of their mean size). On those molecules ωB97M-V (7%) and CCSD(T) (5%) met our marks. The highest step of one atom's removal didn't predict the measured activation energies of eight whole etches of Si and SiO₂, and missed our mark. Three of those, all by halogens or their atoms, had a stage for which no path to a stable product was found, and the other five were off by 0.8 eV on average (about 80%). These checks, and any counts of repeated searches, are from calculations in our DFT code, another code. The quickest 26 of 28 steps that were searched afresh in both codes had the same sort of outcome, though in one a search found only a part of the path. Their r²SCAN+rVV10 barriers and other energies differed by a mean 0.018 eV (under 2%), and by at most 0.05 eV but for two reaction energies (0.13 and 0.28 eV), whose searches probably found different products. The other 2 weren't compared. RPBE has no dispersion term, so can put a state that dispersion binds, as it does a large adsorbed molecule, far too high. The methods' agreement is therefore also counted without it. A value “on a cluster” is a hybrid's on the slab, corrected to the named method on a cluster that is cut from it, and so isn't independent of that hybrid's."], "members": [{"member": "0, (*O)₃SiF, bond to *O (a back bond)", "r²SCAN+rVV10": 1.38, "CCSD(T) on a cluster": 1.48, "HSE06-D3(BJ)": 1.48, "rev-vdW-DF2": 1.44, "RPBE": 1.7, "ωB97M-V on a cluster": 1.4}, {"member": "1, (*O)₂SiF₂, bond to *O (a back bond)", "note": "Its own record lists a doubt.", "r²SCAN+rVV10": 0.75, "CCSD(T) on a cluster": 1.01, "HSE06-D3(BJ)": 0.9, "rev-vdW-DF2": 0.77, "RPBE": 1.22, "ωB97M-V on a cluster": 0.92}, {"member": "2, (*O)SiF₃, bond to *O (a back bond)", "note": "Its own record lists a doubt. Its path starts after some of the surface's atoms have changed their bonds, whose barrier wasn't calculated.", "r²SCAN+rVV10": 1.32, "CCSD(T) on a cluster": 1.3, "HSE06-D3(BJ)": 1.33, "rev-vdW-DF2": 1.2, "RPBE": 1.42, "ωB97M-V on a cluster": 1.3}], "agreement": {"margin": 0.03, "all methods but CCSD(T) on a cluster and RPBE and ωB97M-V on a cluster": {"on_each_member's_sign": {"agree": 3, "disagree": 0}, "on_each_pair's_order": {"agree": 3, "disagree": 0}}, "all methods": {"on_each_member's_sign": {"agree": 3, "disagree": 0}, "on_each_pair's_order": {"agree": 3, "disagree": 0}}, "HSE06-D3(BJ) against r²SCAN+rVV10": {"on_each_member's_sign": {"agree": 3, "disagree": 0}, "on_each_pair's_order": {"agree": 3, "disagree": 0}, "mean_difference": 0.0867, "mean_absolute_difference_as_percent_of_the_mean_size": 7.5, "mean_absolute_difference_in_changes_between_members_as_percent_of_their_mean_size": 22.2}, "rev-vdW-DF2 against r²SCAN+rVV10": {"on_each_member's_sign": {"agree": 3, "disagree": 0}, "on_each_pair's_order": {"agree": 3, "disagree": 0}, "mean_difference": -0.0133, "mean_absolute_difference_as_percent_of_the_mean_size": 5.8, "mean_absolute_difference_in_changes_between_members_as_percent_of_their_mean_size": 28.6}, "CCSD(T) on a cluster against r²SCAN+rVV10": {"on_each_member's_sign": {"agree": 3, "disagree": 0}, "on_each_pair's_order": {"agree": 3, "disagree": 0}, "mean_difference": 0.113, "mean_absolute_difference_as_percent_of_the_mean_size": 11.0, "mean_absolute_difference_in_changes_between_members_as_percent_of_their_mean_size": 44.4}, "RPBE against r²SCAN+rVV10": {"on_each_member's_sign": {"agree": 3, "disagree": 0}, "on_each_pair's_order": {"agree": 3, "disagree": 0}, "mean_difference": 0.297, "mean_absolute_difference_as_percent_of_the_mean_size": 25.8, "mean_absolute_difference_in_changes_between_members_as_percent_of_their_mean_size": 58.7}, "ωB97M-V on a cluster against r²SCAN+rVV10": {"on_each_member's_sign": {"agree": 3, "disagree": 0}, "on_each_pair's_order": {"agree": 3, "disagree": 0}, "mean_difference": 0.0567, "mean_absolute_difference_as_percent_of_the_mean_size": 6.1, "mean_absolute_difference_in_changes_between_members_as_percent_of_their_mean_size": 30.2}}}, {"quantity": "the saddle's energy from the gas, in eV", "methods_and_checks": ["Plane-wave PAW DFT on slabs in VASP 6.6.1, with no zero-point terms. A learned potential proposed the structures, r²SCAN+rVV10 converged them, and any other method is a single point on those. Where 17 saddles from the same search were set against experiments, mostly for small molecules on silicon and metals, r²SCAN+rVV10's energy from the gas was off by 0.38 eV on average (70% of their mean size), and too low in 16. Against seven measured activation energies of eliminations from silanes, halodisilanes and germanes in the gas, r²SCAN+rVV10 with zero-point terms was off by 0.18 eV on average (8%), and missed our mark on the changes between like reactions (0.28 eV off, or about 100% of their mean size). On those molecules ωB97M-V (7%) and CCSD(T) (5%) met our marks. The highest step of one atom's removal didn't predict the measured activation energies of eight whole etches of Si and SiO₂, and missed our mark. Three of those, all by halogens or their atoms, had a stage for which no path to a stable product was found, and the other five were off by 0.8 eV on average (about 80%). These checks, and any counts of repeated searches, are from calculations in our DFT code, another code. The quickest 26 of 28 steps that were searched afresh in both codes had the same sort of outcome, though in one a search found only a part of the path. Their r²SCAN+rVV10 barriers and other energies differed by a mean 0.018 eV (under 2%), and by at most 0.05 eV but for two reaction energies (0.13 and 0.28 eV), whose searches probably found different products. The other 2 weren't compared. RPBE has no dispersion term, so can put a state that dispersion binds, as it does a large adsorbed molecule, far too high. The methods' agreement is therefore also counted without it. A value “on a cluster” is a hybrid's on the slab, corrected to the named method on a cluster that is cut from it, and so isn't independent of that hybrid's."], "members": [{"member": "0, (*O)₃SiF, bond to *O (a back bond)", "r²SCAN+rVV10": 0.67, "CCSD(T) on a cluster": 0.8, "HSE06-D3(BJ)": 0.79, "rev-vdW-DF2": 0.8, "RPBE": 1.52, "ωB97M-V on a cluster": 0.72}, {"member": "1, (*O)₂SiF₂, bond to *O (a back bond)", "note": "Its own record lists a doubt.", "r²SCAN+rVV10": 0.07, "CCSD(T) on a cluster": 0.37, "HSE06-D3(BJ)": 0.24, "rev-vdW-DF2": 0.15, "RPBE": 0.98, "ωB97M-V on a cluster": 0.28}, {"member": "2, (*O)SiF₃, bond to *O (a back bond)", "note": "Its own record lists a doubt. Its saddle is very loose, or another motion's. Its path starts after some of the surface's atoms have changed their bonds, whose barrier wasn't calculated.", "r²SCAN+rVV10": 0.26, "CCSD(T) on a cluster": 0.44, "HSE06-D3(BJ)": 0.43, "rev-vdW-DF2": 0.37, "RPBE": 1.32, "ωB97M-V on a cluster": 0.35}], "agreement": {"margin": 0.03, "all methods but CCSD(T) on a cluster and RPBE and ωB97M-V on a cluster": {"on_each_member's_sign": {"agree": 3, "disagree": 0}, "on_each_pair's_order": {"agree": 3, "disagree": 0}}, "all methods": {"on_each_member's_sign": {"agree": 3, "disagree": 0}, "on_each_pair's_order": {"agree": 3, "disagree": 0}}, "HSE06-D3(BJ) against r²SCAN+rVV10": {"on_each_member's_sign": {"agree": 3, "disagree": 0}, "on_each_pair's_order": {"agree": 3, "disagree": 0}, "mean_difference": 0.153, "mean_absolute_difference_as_percent_of_the_mean_size": 46.0, "mean_absolute_difference_in_changes_between_members_as_percent_of_their_mean_size": 8.3}, "rev-vdW-DF2 against r²SCAN+rVV10": {"on_each_member's_sign": {"agree": 3, "disagree": 0}, "on_each_pair's_order": {"agree": 3, "disagree": 0}, "mean_difference": 0.107, "mean_absolute_difference_as_percent_of_the_mean_size": 32.0, "mean_absolute_difference_in_changes_between_members_as_percent_of_their_mean_size": 8.3}, "CCSD(T) on a cluster against r²SCAN+rVV10": {"on_each_member's_sign": {"agree": 3, "disagree": 0}, "on_each_pair's_order": {"agree": 3, "disagree": 0}, "mean_difference": 0.203, "mean_absolute_difference_as_percent_of_the_mean_size": 61.0, "mean_absolute_difference_in_changes_between_members_as_percent_of_their_mean_size": 28.3}, "RPBE against r²SCAN+rVV10": {"on_each_member's_sign": {"agree": 3, "disagree": 0}, "on_each_pair's_order": {"agree": 3, "disagree": 0}, "mean_difference": 0.94, "mean_absolute_difference_as_percent_of_the_mean_size": 282.0, "mean_absolute_difference_in_changes_between_members_as_percent_of_their_mean_size": 35.0}, "ωB97M-V on a cluster against r²SCAN+rVV10": {"on_each_member's_sign": {"agree": 3, "disagree": 0}, "on_each_pair's_order": {"agree": 3, "disagree": 0}, "mean_difference": 0.117, "mean_absolute_difference_as_percent_of_the_mean_size": 35.0, "mean_absolute_difference_in_changes_between_members_as_percent_of_their_mean_size": 26.7}}}, {"quantity": "the adsorption energy, in eV", "methods_and_checks": ["Plane-wave PAW DFT on slabs in VASP 6.6.1, with no zero-point terms. A learned potential proposed the structures, r²SCAN+rVV10 converged them, and any other method is a single point on those. Where 17 saddles from the same search were set against experiments, mostly for small molecules on silicon and metals, r²SCAN+rVV10's energy from the gas was off by 0.38 eV on average (70% of their mean size), and too low in 16. Against seven measured activation energies of eliminations from silanes, halodisilanes and germanes in the gas, r²SCAN+rVV10 with zero-point terms was off by 0.18 eV on average (8%), and missed our mark on the changes between like reactions (0.28 eV off, or about 100% of their mean size). On those molecules ωB97M-V (7%) and CCSD(T) (5%) met our marks. The highest step of one atom's removal didn't predict the measured activation energies of eight whole etches of Si and SiO₂, and missed our mark. Three of those, all by halogens or their atoms, had a stage for which no path to a stable product was found, and the other five were off by 0.8 eV on average (about 80%). These checks, and any counts of repeated searches, are from calculations in our DFT code, another code. The quickest 26 of 28 steps that were searched afresh in both codes had the same sort of outcome, though in one a search found only a part of the path. Their r²SCAN+rVV10 barriers and other energies differed by a mean 0.018 eV (under 2%), and by at most 0.05 eV but for two reaction energies (0.13 and 0.28 eV), whose searches probably found different products. The other 2 weren't compared. RPBE has no dispersion term, so can put a state that dispersion binds, as it does a large adsorbed molecule, far too high. The methods' agreement is therefore also counted without it. A value “on a cluster” is a hybrid's on the slab, corrected to the named method on a cluster that is cut from it, and so isn't independent of that hybrid's."], "members": [{"member": "0, (*O)₃SiF, bond to *O (a back bond)", "r²SCAN+rVV10": -0.71, "CCSD(T) on a cluster": -0.68, "HSE06-D3(BJ)": -0.69, "rev-vdW-DF2": -0.64, "RPBE": -0.18, "ωB97M-V on a cluster": -0.68}, {"member": "1, (*O)₂SiF₂, bond to *O (a back bond)", "note": "Its own record lists a doubt.", "r²SCAN+rVV10": -0.67, "CCSD(T) on a cluster": -0.64, "HSE06-D3(BJ)": -0.65, "rev-vdW-DF2": -0.62, "RPBE": -0.23, "ωB97M-V on a cluster": -0.64}, {"member": "2, (*O)SiF₃, bond to *O (a back bond)", "note": "Its own record lists a doubt. Its path starts after some of the surface's atoms have changed their bonds, whose barrier wasn't calculated.", "r²SCAN+rVV10": -0.78, "CCSD(T) on a cluster": -0.71, "HSE06-D3(BJ)": -0.72, "rev-vdW-DF2": -0.7, "RPBE": -0.1, "ωB97M-V on a cluster": -0.71}], "agreement": {"margin": 0.03, "all methods but CCSD(T) on a cluster and RPBE and ωB97M-V on a cluster": {"on_each_member's_sign": {"agree": 3, "disagree": 0}, "on_each_pair's_order": {"agree": 1, "disagree": 0, "too_close_to_tell": 2}}, "all methods": {"on_each_member's_sign": {"agree": 3, "disagree": 0}, "on_each_pair's_order": {"agree": 0, "disagree": 3}}, "HSE06-D3(BJ) against r²SCAN+rVV10": {"on_each_member's_sign": {"agree": 3, "disagree": 0}, "on_each_pair's_order": {"agree": 2, "disagree": 0, "too_close_to_tell": 1}, "mean_difference": 0.0333, "mean_absolute_difference_as_percent_of_the_mean_size": 4.6, "mean_absolute_difference_in_changes_between_members_as_percent_of_their_mean_size": 36.4}, "rev-vdW-DF2 against r²SCAN+rVV10": {"on_each_member's_sign": {"agree": 3, "disagree": 0}, "on_each_pair's_order": {"agree": 2, "disagree": 0, "too_close_to_tell": 1}, "mean_difference": 0.0667, "mean_absolute_difference_as_percent_of_the_mean_size": 9.3, "mean_absolute_difference_in_changes_between_members_as_percent_of_their_mean_size": 27.3}, "CCSD(T) on a cluster against r²SCAN+rVV10": {"on_each_member's_sign": {"agree": 3, "disagree": 0}, "on_each_pair's_order": {"agree": 2, "disagree": 0, "too_close_to_tell": 1}, "mean_difference": 0.0433, "mean_absolute_difference_as_percent_of_the_mean_size": 6.0, "mean_absolute_difference_in_changes_between_members_as_percent_of_their_mean_size": 36.4}, "RPBE against r²SCAN+rVV10": {"on_each_member's_sign": {"agree": 3, "disagree": 0}, "on_each_pair's_order": {"agree": 0, "disagree": 3}, "mean_difference": 0.55, "mean_absolute_difference_as_percent_of_the_mean_size": 76.4, "mean_absolute_difference_in_changes_between_members_as_percent_of_their_mean_size": 218.2}, "ωB97M-V on a cluster against r²SCAN+rVV10": {"on_each_member's_sign": {"agree": 3, "disagree": 0}, "on_each_pair's_order": {"agree": 2, "disagree": 0, "too_close_to_tell": 1}, "mean_difference": 0.0433, "mean_absolute_difference_as_percent_of_the_mean_size": 6.0, "mean_absolute_difference_in_changes_between_members_as_percent_of_their_mean_size": 36.4}}}, {"quantity": "the reaction energy, in eV", "methods_and_checks": ["Plane-wave PAW DFT on slabs in VASP 6.6.1, with no zero-point terms. A learned potential proposed the structures, r²SCAN+rVV10 converged them, and any other method is a single point on those. Where 17 saddles from the same search were set against experiments, mostly for small molecules on silicon and metals, r²SCAN+rVV10's energy from the gas was off by 0.38 eV on average (70% of their mean size), and too low in 16. Against seven measured activation energies of eliminations from silanes, halodisilanes and germanes in the gas, r²SCAN+rVV10 with zero-point terms was off by 0.18 eV on average (8%), and missed our mark on the changes between like reactions (0.28 eV off, or about 100% of their mean size). On those molecules ωB97M-V (7%) and CCSD(T) (5%) met our marks. The highest step of one atom's removal didn't predict the measured activation energies of eight whole etches of Si and SiO₂, and missed our mark. Three of those, all by halogens or their atoms, had a stage for which no path to a stable product was found, and the other five were off by 0.8 eV on average (about 80%). These checks, and any counts of repeated searches, are from calculations in our DFT code, another code. The quickest 26 of 28 steps that were searched afresh in both codes had the same sort of outcome, though in one a search found only a part of the path. Their r²SCAN+rVV10 barriers and other energies differed by a mean 0.018 eV (under 2%), and by at most 0.05 eV but for two reaction energies (0.13 and 0.28 eV), whose searches probably found different products. The other 2 weren't compared. RPBE has no dispersion term, so can put a state that dispersion binds, as it does a large adsorbed molecule, far too high. The methods' agreement is therefore also counted without it. A value “on a cluster” is a hybrid's on the slab, corrected to the named method on a cluster that is cut from it, and so isn't independent of that hybrid's."], "members": [{"member": "0, (*O)₃SiF, bond to *O (a back bond)", "note": "It's to the lowest product found, which is at another bond or site than the path. The path's own is +0.54 eV in r²SCAN+rVV10.", "r²SCAN+rVV10": -0.15, "HSE06-D3(BJ)": -0.02, "rev-vdW-DF2": -0.03, "RPBE": 0.73}, {"member": "1, (*O)₂SiF₂, bond to *O (a back bond)", "note": "Its own record lists a doubt. It's to the lowest product found, which is at another bond or site than the path. The path's own is +0.00 eV in r²SCAN+rVV10. ", "r²SCAN+rVV10": -0.16, "HSE06-D3(BJ)": -0.09, "rev-vdW-DF2": -0.1, "RPBE": 0.39}, {"member": "2, (*O)SiF₃, bond to *O (a back bond)", "note": "Its own record lists a doubt. Its path starts after some of the surface's atoms have changed their bonds, whose barrier wasn't calculated. It's to the lowest product found. The path's own is +0.54 eV in r²SCAN+rVV10.", "r²SCAN+rVV10": 0.45, "HSE06-D3(BJ)": 0.52, "rev-vdW-DF2": 0.41, "RPBE": 0.16}], "agreement": {"margin": 0.03, "all methods but RPBE": {"on_each_member's_sign": {"agree": 2, "disagree": 0, "too_close_to_tell": 1}, "on_each_pair's_order": {"agree": 2, "disagree": 0, "too_close_to_tell": 1}}, "all methods": {"on_each_member's_sign": {"agree": 1, "disagree": 2}, "on_each_pair's_order": {"agree": 0, "disagree": 2, "too_close_to_tell": 1}}, "HSE06-D3(BJ) against r²SCAN+rVV10": {"on_each_member's_sign": {"agree": 2, "disagree": 0, "too_close_to_tell": 1}, "on_each_pair's_order": {"agree": 2, "disagree": 0, "too_close_to_tell": 1}, "mean_difference": 0.09, "mean_absolute_difference_as_percent_of_the_mean_size": 35.5, "mean_absolute_difference_in_changes_between_members_as_percent_of_their_mean_size": 9.8}, "rev-vdW-DF2 against r²SCAN+rVV10": {"on_each_member's_sign": {"agree": 2, "disagree": 0, "too_close_to_tell": 1}, "on_each_pair's_order": {"agree": 2, "disagree": 0, "too_close_to_tell": 1}, "mean_difference": 0.0467, "mean_absolute_difference_as_percent_of_the_mean_size": 28.9, "mean_absolute_difference_in_changes_between_members_as_percent_of_their_mean_size": 26.2}, "RPBE against r²SCAN+rVV10": {"on_each_member's_sign": {"agree": 1, "disagree": 2}, "on_each_pair's_order": {"agree": 0, "disagree": 2, "too_close_to_tell": 1}, "mean_difference": 0.38, "mean_absolute_difference_as_percent_of_the_mean_size": 226.3, "mean_absolute_difference_in_changes_between_members_as_percent_of_their_mean_size": 191.8}}}]}